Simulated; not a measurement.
{"formula": "LaAs2", "space_group": "P2_1/c", "property": "point defect", "of": {"defect": "As vacancy", "site": ["As", "4e", 0.4649, 0.15, 0.6704]}, "method": {"name": "DD-RSH-CAM supercell at one k-point, with the atoms held where r²SCAN+rVV10 left them after a search in PBEsol, and corrected for its size", "program": "VASP 6.6.1, with our DFT code for the band gap and the permittivities, and pydefect 0.10.1 for the correction"}, "notes": ["A shallow level's depth isn't the hybrid's own, since the model takes its mass and permittivity from the study in r²SCAN."], "caution": "Some of these results are doubtful; see the notes after them.", "structure": {"cell": {"a": 4.24, "b": 6.935, "c": 10.683, "beta": 106.6}, "sites": [["La", "4e", 0.0877, 0.1847, 0.361], ["As", "4e", 0.284, 0.6228, 0.4506], ["As", "4e", 0.4649, 0.15, 0.6704]], "relaxed_in": "r²SCAN+rVV10", "starting_structure": "a calculated one from the Materials Project"}, "values": {"host_band_gap_eV": 0.25, "stable_charges": [1, 0], "further_charges_may_be_stable": true, "transition_levels": [{"charges": "+1/0", "above_valence_band_eV": 0.24, "below_conduction_band_eV": 0.01, "kind": "shallow donor"}]}, "ground_state": {"method": "r²SCAN+rVV10", "program": "our DFT code", "energy_above_hull_meV_per_atom": 0, "magnetic_order": "none"}, "notes_on_the_results": {"notes": ["Charges from +3 to −1 were calculated, in a supercell of 48 atoms whose images lie 11.0 Å apart. There, at one mean-value k-point, away from Γ, VASP relaxed eight defect structures with PBEsol, and then, with r²SCAN+rVV10, the best at each charge that the defect held. A relaxation stops, often at its first step in the second functional, once it is predicted to gain under 4 meV more in the first or 8 meV in the second, and that gain is counted. One that runs out of steps may have up to 50 meV left. The size correction (after Kumagai and Oba) uses a static permittivity of 19 to 27 by axis. Of two sites it is on the one that is lowest at a charge of +1, by 0.00 eV in PBEsol. Its other charges were started only there, and on another site its levels may differ.", "VASP then ran DD-RSH-CAM on two of the defect's structures and on the perfect cell, with the atoms held. Those are the states that were stable in r²SCAN or might become so, and the hybrid hasn't tested any other charge. The valence-band top is the perfect cell's highest level, moved by r²SCAN's step from its k-point to the true top, and the gap of 0.3 eV is DD-RSH-CAM's by our DFT code. DD-RSH-CAM's share of exact exchange falls from 100% at short range to 6% at long range, which is the inverse of the crystal's electronic permittivity, and is half way between at 0.4 Å.", "As the Fermi level rises through the gap, the defect's charge seems to go from +1 to 0. (+1/0) is shallow: no deeper state of its electron was found, and a hydrogen-like model with a calculated band mass of 0.5 free-electron masses binds it by roughly 0.013 eV. No negative state was found to be stable in the gap.", "Counting from the valence-band top, the study from r²SCAN+rVV10's energies, in HSE06's gap of 0.4 eV, has (+1/0) shallow, about 0.013 eV from the conduction-band bottom by a hydrogen-like model.", "At a charge of +1, its nearest As (at first 2.46 Å away) moves about 0.2 Å inwards.", "Much of the conduction-band bottom lies on La, whose 4f levels r²SCAN+rVV10 misplaces, so the defect's levels are less sure than usual.", "The study in r²SCAN has these doubts, which the hybrid hasn't tested. A separate search, for the crystal's doping limits, found this defect lower, with a formation energy at the valence-band top of 1.62 eV at a charge of −1, though perhaps on another site. So a stable charge or a level may be missing or wrong here.", "The remaining notes are on the crystal's structure and ground state.", "In r²SCAN+rVV10, a gap as narrow as this crystal's is often half the real one, or less."], "on_the_method": {"known_error": "This sort of defect wasn't checked systematically, but donors' levels deeper than 0.1 eV were 0.4 eV from measured ones on average, and anion vacancies' 0.2 eV."}}, "run_times": {"this_property": ["Our DFT code, r²SCAN DFPT permittivity and Born charges with their ground state (12 atoms, 72 k-points, further k-points of its own for the field's response): 2.2 min on 16 vCPUs (AMD EPYC).", "Our DFT code, RPA@r²SCAN dielectric matrix at one q-point with its ground state (12 atoms, 2 k-points, 1,256 empty bands, 150 eV screening cutoff): 40 s on 16 vCPUs (Intel Xeon).", "Our DFT code, DD-RSH-CAM single point (12 atoms, 48 k-points): 4.4 min on 16 vCPUs (Intel Xeon).", "Our DFT code, DD-RSH-CAM's screened stand-in single point with band energies (12 atoms, 48 k-points, bands at 7 k-points): 6.2 min on 16 vCPUs (Intel Xeon).", "Our DFT code, r²SCAN single point, 2 runs (12 atoms): 11 s (36 k-points) and 24 s (126 k-points) on 4 vCPUs (AMD EPYC).", "Our DFT code, r²SCAN single point with band energies, 2 runs (12 atoms, 72 k-points): 12 s (bands at 47 k-points) and 20 s (bands at 157 k-points) on 16 vCPUs (AMD EPYC).", "Our DFT code, r²SCAN single point with band energies (12 atoms, 72 k-points, bands at 10 k-points): 15 s on 4 vCPUs (AMD EPYC).", "Our DFT code, HSE06 single point with band energies (12 atoms, 48 k-points, bands at 7 k-points): 5.4 min on 16 vCPUs (Intel Xeon).", "Our DFT code, r²SCAN single point with band energies (12 atoms, 72 k-points, bands at 4 k-points): 26 s on 4 vCPUs (Intel Xeon).", "Our DFT code, r²SCAN DFPT Γ-point phonons, permittivity and Born charges with their ground state (12 atoms, 72 k-points, further k-points of its own for the field's response): 2.4 min on 16 vCPUs (Intel Xeon).", "pydefect, finite-size charge corrections, 8 runs: 1 to 3 s each on 4 vCPUs (AMD EPYC), summing to 15 s.", "Its runs, timed or not, include those on the perfect crystal, and the semilocal search for the defect's structures."]}}